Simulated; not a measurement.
{"formula": "Rb3Tl3ZnF8", "space_group": "R-3m", "property": "effective masses", "method": {"name": "r²SCAN without spin–orbit coupling or phonons, as the bare bands' conductivity masses, averaged over each edge's carriers at 300 K", "program": "The DFT code and BoltzTraP2 26.3.1"}, "notes": ["A carrier's mass is the harmonic mean over directions.", "The distance to the next band is the least at one k-point, among the states within 0.1 eV of the edge.", "A density-of-states mass gives the effective density of states at 300 K, and can lie under the conductivity mass where a band isn't parabolic.", "Spin–orbit coupling on its heavy atoms can change the masses markedly.", "Coordinates of k are in the reciprocal axes of the conventional cell.", "The remaining notes are on the crystal's structure and ground state.", "Without spin–orbit coupling, the gap in r²SCAN of a halide of Tl or Pb is typically about 10% too narrow.", "With spin–orbit coupling a gap in r²SCAN is usually too narrow, so it needn't be nearer the real one than the gap without."], "caution": "Some of these results are doubtful; see the notes after them.", "structure": {"cell": {"a": 7.721, "c": 18.848}, "sites": [["Rb", "9d", 0.5, 0, 0.5], ["Tl", "9e", 0.5, 0, 0], ["Zn", "3b", 0, 0, 0.5], ["F", "6c", 0, 0, 0.2501], ["F", "18h", 0.1266, 0.8734, 0.5638]], "relaxed_in": "r²SCAN", "starting_structure": "a calculated one from the Alexandria database"}, "values": {"electron_mass_mₑ": 2.0, "electron_masses_by_direction_mₑ": {"in the ab plane": 1.4, "along c": 10}, "electron_density_of_states_mass_mₑ": 4.4, "effective_density_of_conduction_states_at_300_K_per_cm3": 2.3e+20, "conduction_bottom_at": "zone-boundary point k = (0.5, 0, 0.5)", "distance_to_the_next_conduction_band_eV": 0.69, "hole_mass_mₑ": 18, "hole_masses_by_direction_mₑ": {"in the ab plane": 16, "along c": 23}, "hole_density_of_states_mass_mₑ": 15, "effective_density_of_valence_states_at_300_K_per_cm3": 1.4e+21, "valence_top_at": "zone-boundary point k = (0, 0, 1.5)", "distance_to_the_next_valence_band_eV": 0.0}, "ground_state": {"method": "r²SCAN", "program": "dft", "energy_above_hull_meV_per_atom": 71, "magnetic_order": "none"}, "notes_on_the_results": {"notes": ["Two bands meet at the valence top, to within 5 meV."], "on_the_method": {"known_error": "We have no test on bands as narrow as its holes', whose masses depend strongly on the functional, and whose real carriers often hop as small polarons."}}, "run_times": {"this_property": ["r²SCAN single point with band energies, 2 runs (15 atoms, 3×3×3 k-mesh): 30 s (bands at 32 k-points) and 32 s (bands at 28 k-points) on 4 vCPUs (Intel Xeon).", "r²SCAN single point with band energies, 3 runs (15 atoms, 3×3×3 k-mesh): from 11 s (bands at 169 k-points) to 33 s (bands at 320 k-points) on 16 vCPUs (Intel Xeon), summing to 63 s.", "BoltzTraP2, band interpolation and Boltzmann transport (15 atoms, 6 bands, 197 irreducible k-points): 5 s on 4 vCPUs (AMD EPYC).", "Together these used 21 vCPU-minutes."]}}